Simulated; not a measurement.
{"series": "Mo(CH2CHCH2)Cp(CO)2* + O* → Mo(CH2CCH2)Cp(CO)2* + OH* (Cp is cyclopentadienyl, C5H5) on Mo(321)", "what_changes": "the layer that covers the face", "about": "These values are gathered from the members' own records, and the series may have further members that aren't given here. A pair of members is compared in the methods that have both. The methods disagree on it if two put it in opposite orders, each by more than any stated margin, and it's otherwise too close to tell if one is within that margin. Signs are counted likewise. A percentage is null where the mean size is within the margin. Agreement between methods doesn't show that they're right.", "quantities": [{"quantity": "the top above the reactants, in eV", "methods_and_checks": ["Plane-wave PAW DFT. rev-vdW-DF2 made the structures and vibrations, from starts that learned potentials proposed, and r²SCAN+rVV10, optB88-vdW and RPBE are single points on those structures. optB88-vdW is close kin to rev-vdW-DF2, so their agreement shows little. RPBE has no dispersion, so it binds large fragments too weakly, to the slab and to each other. A star marks what is adsorbed. Energies are electronic, with no zero-point energy unless they say so. PET-MAD ran with D3 dispersion. A covered cell keeps its whole layer, and no barrier to getting through that is counted. Against 15 barriers of small molecules on Ru, Rh, Ir and NiAl, derived from measurements (three are those of functionals that match molecular beams, one of them RPBE), the mean absolute error was 0.41 eV (46% of the mean size) in rev-vdW-DF2, 0.50 (55%) in r²SCAN+rVV10, 0.35 (39%) in optB88-vdW and 0.16 (18%) in RPBE. On average rev-vdW-DF2 put the 7 from the gas 0.56 eV (77%) too low, the 5 splittings on the surface 0.29 eV (31%) too low and the 3 recombinations 0.28 eV (22%) too high. In rev-vdW-DF2, 29 differences between them of over 0.2 eV (0.87 on average) were 58% off, and 86% had the right sign. So rev-vdW-DF2 missed our pass mark (0.2 eV and 25%, with differences under 50% off and 85% right in sign). RPBE met it. Trends between faces are barely tested. No measured case had a halogen, a precursor or a large ligand, or was on Mo or a silicide. That check is of clean faces. Among spectators only two values were checked, water's binding among O on Ru and CO's barrier to burning among O on Rh (with 0.44 of a layer, against the measured 0.5), and the mean absolute error was 0.18 eV (20% of the mean size) in rev-vdW-DF2, 0.33 (37%) in r²SCAN+rVV10, 0.18 (21%) in optB88-vdW and 0.27 (30%) in RPBE. These are too few for a pass."], "members": [{"member": "none", "note": "On the lowest proposed path DFT couldn't converge this step's saddle, so the barrier is only an estimate, which may be too high or too low.", "rev-vdW-DF2": 1.81, "r²SCAN+rVV10": 1.93, "optB88-vdW": 1.72, "RPBE": 1.5}, {"member": "O*, 18 in the cell, or 10.8 a nm²", "note": "Its own record lists doubts.", "r²SCAN+rVV10": 2.63, "optB88-vdW": 3.24, "RPBE": 4.79}]}]}